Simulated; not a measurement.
{"reaction": "SnCl2 + NH3 → SnCl(NH2) + HCl", "what": "Exchange of Cl in tin dichloride with NH3, in the gas", "ligands": {"NH2": "amido"}, "about": "Each species is calculated as one uncharged molecule in vacuum, in its lowest form found, whatever its form in a real solid, liquid or vapour. Molecules are chosen to fill series, and some have never been made.", "series": ["Exchange of Cl in MCl2 with NH3, in the gas", "Exchange of X in SnX2 with NH3, in the gas", "Exchange of Cl in SnCl2 with a co-reactant, in the gas"], "method": {"program": "The DFT code, in Gaussian basis sets, with all electrons and scalar relativity (X2C).", "structures": "Shapes, conformers and spins were searched with the learned potential OrbMol-v2. The lowest few of each spin were then relaxed in PBE0-D3(BJ), which also gave the harmonic vibrations. That used x2c-TZVPPall on C and H, and the energies' basis on other atoms.", "energies": "Single points on those structures, each with a search for lower electronic states, in x2c-TZVPPall (quadruple zeta from K on) with added diffuse functions, and with no counterpoise correction. Open shells are unrestricted, and so is a singlet where that lowers it. Each species has the spin that is lowest in ωB97M-V, which is the main method. ωB97M(2) is a double hybrid.", "CCSD(T)": "On restricted Hartree–Fock orbitals, in x2c-TZVPPall, plus MP2's change on going to x2c-QZVPPall with added diffuse functions. Hf to Hg instead have cc-pwCVTZ-PP and cc-pwCVQZ-PP, with core potentials. The valence is correlated, with any shells just under it, and the rest is frozen. It isn't extrapolated to a complete basis.", "thermal_terms": "An ideal gas at 1 bar, of rigid rotors with PBE0-D3(BJ)'s unscaled harmonic vibrations. The entropy of modes under about 100 cm⁻¹ is damped by Grimme's formula. Only one conformer counts, so entropies and free energies of floppy molecules are rough. All the methods share these terms, and the spin–orbit shift.", "charges_and_bond_orders": "Intrinsic charges and spin populations come from the DFT code's own form of intrinsic atomic orbitals, and bond orders are Wiberg–Mayer indices in similar orbitals.", "spin_orbit_coupling": "Its shift is that of self-consistent two-component PBE0, in a triple-zeta basis with spin–orbit core potentials on heavy atoms. A light degenerate radical has its first-order lowering instead, and a free F, Cl or Br atom has its hydride's shift plus that lowering (an atom's from the DFT code's built-in PBE atom)."}, "check_against_measurements": "This reaction counts as unchecked, as the check had too few cases like it. On 30 measured exchange enthalpies (nearly all the mean, per ligand, of replacing all of a centre's halides, methyls or hydrides with HF or water), ωB97M-V is off by a mean of 5 kJ/mol (11%), and passes the marks that were set beforehand.", "check_of_the_search": "Of 139 random reactions that were searched again, with 2.5 times the effort and other random starts, 0 of 263 species and 2 of 32 saddles came out over 4 kJ/mol lower. The largest fall in a barrier was 41 kJ/mol (13%). The reaction enthalpies moved by a mean of 0.1 kJ/mol (0.04%). That leaves out 1 whose repeat hadn't ended.", "products_less_reactants": {"enthalpy_at_298_K_kJ_per_mol": {"ωB97M-V": 77.9, "PBE0-D3(BJ)": 81.9, "r²SCAN-D4": 79.7, "ωB97M(2)": 75.3, "CCSD(T)": 75.1}, "agreement": "The 5 values agree on its sign. They span 7 kJ/mol, or 9% of ωB97M-V's.", "its_parts_kJ_per_mol": {"ωB97M-V electronic energy": 87.5, "spin–orbit shift": 0.0, "PBE0-D3(BJ) zero-point energy": -9.6, "heating to 298 K": 0.0}, "PBE0-D3(BJ)_entropy_at_298_K_J_per_mol_K": -1, "ωB97M-V_Gibbs_energy_at_1_bar_kJ_per_mol": {"298 K": 78, "500 K": 78, "700 K": 76}, "D3(BJ)_dispersion's_part_of_PBE0's_value_kJ_per_mol": -0.4}, "barrier": {"path": "One step, in the reactant's spin, in which one molecule of the co-reactant binds to the centre, and passes a hydrogen to the leaving ligand's donor atom. No other mechanism was searched, and one may be faster. Any complex of the two reactants isn't calculated here. Where a Lewis acid meets a base such as NH3 or H2O, the barrier from their complex can be higher by 100 kJ/mol or more.", "no_result": "The learned potential OrbMol-v2 found a saddle point, but neither PBE0-D3(BJ) nor ωB97M-V gave one from it that joins these reactants and products. That doesn't show that there is none."}, "species": [{"species": "SnCl2", "name": "tin dichloride", "formula": "Cl2Sn", "spin": "singlet", "spins_tried": ["singlet", "triplet"], "starts_relaxed": {"by the learned potential": 14, "by DFT, until clearly higher": 6}, "in_PBE0-D3(BJ)": {"bonds_to_the_centre": [{"ligand": "Cl", "count": 2, "distances_Å": {"Sn–Cl": 2.364}, "bond_order": 0.95, "relaxed_force_constant_N_per_m": 193, "ligand's_intrinsic_charge_e": -0.39}], "angles_degrees": {"Cl–Sn–Cl": [98]}, "centre's_charge_e": {"intrinsic": 0.79, "Bader": 1.21}, "dipole_moment_D": 3.18, "highest_filled_level_eV": -8.05, "orbital_gap_eV": 4.89, "zero_point_energy_kJ_per_mol": 4.9, "entropy_at_298_K_J_per_mol_K": 305, "strongest_harmonic_infrared_bands_[cm⁻¹,km/mol]": [[120, 3], [339, 99], [357, 48]], "atoms_Å": "Sn 0.000 0.000 0.000; Cl -2.146 -0.925 0.359; Cl 0.854 -1.678 -1.430"}}, {"species": "NH3", "name": "ammonia", "formula": "H3N", "smiles": "N", "spin": "singlet"}, {"species": "SnCl(NH2)", "name": "amidochlorotin", "formula": "H2ClNSn", "spin": "singlet", "spins_tried": ["singlet", "triplet"], "starts_relaxed": {"by the learned potential": 30, "by DFT, until clearly higher": 6}, "in_PBE0-D3(BJ)": {"bonds_to_the_centre": [{"ligand": "Cl", "count": 1, "distances_Å": {"Sn–Cl": 2.387}, "bond_order": 0.87, "relaxed_force_constant_N_per_m": 178, "ligand's_intrinsic_charge_e": -0.44}, {"ligand": "NH2", "count": 1, "distances_Å": {"Sn–N": 2.005}, "bond_order": 1.11, "relaxed_force_constant_N_per_m": 317, "ligand's_intrinsic_charge_e": -0.33}], "angles_degrees": {"Cl–Sn–N": [93]}, "centre's_charge_e": {"intrinsic": 0.76, "Bader": 1.17}, "dipole_moment_D": 3.12, "highest_filled_level_eV": -7.55, "orbital_gap_eV": 5.38, "zero_point_energy_kJ_per_mol": 67.9, "entropy_at_298_K_J_per_mol_K": 310, "strongest_harmonic_infrared_bands_[cm⁻¹,km/mol]": [[333, 66], [351, 169], [616, 74], [646, 26], [3697, 26]], "atoms_Å": "Sn 0.000 0.000 0.000; Cl -1.398 -1.489 -1.236; N -1.431 0.407 1.345; H -2.354 0.001 1.308; H -1.323 1.031 2.129"}}, {"species": "HCl", "name": "hydrogen chloride", "formula": "HCl", "smiles": "Cl", "spin": "singlet"}], "run_times": ["search over shapes, conformers and spins, with the learned potential OrbMol-v2, 4 runs (2 to 5 atoms): 9 to 28 s each on 4 vCPUs (AMD EPYC, Intel Xeon).", "PBE0-D3(BJ) relaxations and vibrations, in the DFT code, 4 runs (2 to 5 atoms): 4 to 295 s each on 4 vCPUs (AMD EPYC).", "single points in four functionals, with PBE0's charges and bond orders, in the DFT code, 4 runs (2 to 5 atoms): 8 to 46 s each on 4 vCPUs (AMD EPYC).", "PBE0 single points without and with spin–orbit coupling, in the DFT code, 4 runs (2 to 5 atoms): 3 to 6 s each on 4 vCPUs (AMD EPYC).", "CCSD(T) in a triple-zeta basis, and MP2 in a quadruple-zeta one, in the DFT code, 2 runs (3 to 5 atoms): 8 to 16 s each on 8 vCPUs (AMD EPYC).", "CCSD(T) in a triple-zeta basis, and MP2 in a quadruple-zeta one, in the DFT code, 2 runs (2 to 4 atoms): 3 s each on 4 vCPUs (AMD EPYC).", "search for the saddle point, with the learned potential OrbMol-v2 (7 atoms): 209 s on 4 vCPUs (AMD EPYC).", "PBE0-D3(BJ) saddle search and vibrations, in the DFT code (7 atoms): 140 s on 4 vCPUs (AMD EPYC).", "ωB97M-V saddle search, relaxations and vibrations, in the DFT code (7 atoms): 195 s on 8 vCPUs (AMD EPYC)."]}